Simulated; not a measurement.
{"formula": "Sc3InP", "space_group": "Pm-3m", "property": "electric field gradients and quadrupole couplings", "method": {"name": "r²SCAN", "program": "dft", "known_error": "In our tests on 74 crystals, 83 quadrupole couplings of various elements lay typically 10% from the measured ones, and within 25% four times in five, though small ones can be far off."}, "notes": ["The gradients are for atoms at rest. Vzz is the tensor's principal value of largest size. A coupling is the size of eQVzz/h, for the isotope's tabulated quadrupole moment Q (Stone, IAEA, INDC(NDS)-0833, 2021).", "Spin–orbit coupling is left out, which can move the gradients at and beside In. In our tests it moved some heavy elements' by next to nothing, and Bi's in Bi₂Se₃ by over half."], "values": {"sites": {"Sc": {"Vzz_1e21_V_per_m2": -7.95, "asymmetry": 0.0, "Vzz_axis": "along ⟨100⟩ (towards a neighbouring P)", "isotope": "45Sc", "quadrupole_coupling_size_MHz": 42.3, "highest_NQR_line_MHz": 9.07}, "In": {"Vzz_1e21_V_per_m2": 0.0}, "P": {"Vzz_1e21_V_per_m2": 0.0}}}, "structure": {"cell": {"a": 4.882}, "sites": [["Sc", "3c", 0, 0.5, 0.5], ["In", "1a", 0, 0, 0], ["P", "1b", 0.5, 0.5, 0.5]], "relaxed_in": "r²SCAN", "starting_structure": "a calculated one from the Alexandria database"}, "ground_state": {"method": "r²SCAN", "program": "dft", "energy_above_hull_meV_per_atom": 106, "magnetic_order": "none"}, "notes_on_the_results": {"notes": ["Among the atoms of Sc, Vzz lies along 3 different directions."]}, "run_times": {"this_property": ["r²SCAN single point with electric field gradients, 2 runs (5 atoms): 9 s (1,458 k-points) and 16 s (3,456 k-points) on 4 vCPUs (Intel Xeon)."]}}